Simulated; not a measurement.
{"formula": "Ti3Cu2Zn", "space_group": "P2/m", "property": "magnetic ground state among collinear orders", "method": {"name": "r²SCAN", "program": "dft", "known_error": "On metals with no moment on V to Ni or in an f shell in our tests, it told rightly whether a magnet has a net moment or is an antiferromagnet in 4 of 7, gave moments to 7 of 18 that have no magnetic order, and made weak magnets' moments several times too large. Its competing phases and elements may have used any of our builds. Put on one zero, their energies agreed within 0.13 meV per atom in nine of ten, but about one magnetic run in fifty ended in another state."}, "notes": ["The moments are spins alone, and a site's is that within a sphere whose radius is about 0.4 of its atom's shortest bond.", "A label such as Ti1 counts that element's sites, in the structure's order.", "The polarisation is averaged over about 0.1 eV.", "r²SCAN can give a metal moments that are too large, or that the real one lacks, and can choose the wrong order."], "caution": "Some of these results are doubtful; see the notes after them.", "structure": {"cell": {"a": 4.677, "b": 2.846, "c": 6.75, "beta": 102.66}, "sites": [["Ti", "1a", 0, 0, 0], ["Ti", "2m", 0.2524, 0, 0.6541], ["Cu", "2n", 0.2633, 0.5, 0.3266], ["Zn", "1e", 0.5, 0.5, 0]], "relaxed_in": "r²SCAN", "starting_structure": "a calculated one from the Alexandria database"}, "values": {"magnetic_order": "ferromagnetic", "kind_of_order_is_decided_in_this_method": false, "net_moment_μB_per_formula_unit": 2.93, "magnetisation_T": 0.39, "site_moments_μB": {"Ti1": 0.62, "Ti2": 0.76, "Cu": 0.07}, "spin_polarisation_at_fermi_level_percent": 19, "list_of_orders": [{"order": "spins opposed in none of the Ti2–Ti2 pairs at 2.78 Å, none of the Ti1–Ti2 pairs at 2.84 Å, none of the Ti1–Ti1 pairs at 2.85 Å and all of the Ti2–Ti2 pairs at 3.43 Å", "energy_meV_per_magnetic_atom": -0.1}, {"order": "parallel spins", "energy_meV_per_magnetic_atom": 0}, {"order": "spins opposed in none of the Ti2–Ti2 pairs at 2.78 Å, half of the Ti1–Ti2 pairs at 2.84 Å, none of the Ti1–Ti1 pairs at 2.85 Å and none of the Ti2–Ti2 pairs at 3.43 Å", "energy_meV_per_magnetic_atom": 21}, {"order": "spins opposed in all of the Ti2–Ti2 pairs at 2.78 Å, none of the Ti1–Ti2 pairs at 2.84 Å, none of the Ti1–Ti1 pairs at 2.85 Å and all of the Ti2–Ti2 pairs at 3.43 Å", "energy_meV_per_magnetic_atom": 31}]}, "ground_state": {"method": "r²SCAN", "program": "dft", "energy_above_hull_meV_per_atom": 32}, "notes_on_the_results": {"notes": ["By their coarse meshes of k-points, the list's energies can be several meV off.", "The crystal's relaxation began in space group Cmmm with 6 atoms in the primitive cell, and didn't keep that symmetry.", "The magnetic order is undecided, since the lowest states are too close to rank with confidence. One of them has opposed spins and no net moment, and the values are for another.", "This is the lowest state found from 34 collinear starts. The list's distances and energies, per Ti, are from rougher runs with fewer k-points, on one structure close to the final one. The differences below zero are too small for those runs to tell, and the lowest had no final run. The list leaves out further states, from +28 up.", "Parallel spins gain 46 meV per Ti by a distortion that changes the crystal's symmetry, to which an opposed order led."]}}